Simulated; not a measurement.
{"formula": "Sc3MnFe8", "space_group": "R3m", "property": "relaxed structure and formation energy", "method": {"name": "r²SCAN", "program": "dft", "known_error": "On magnetic metals in our tests, it missed measured formation enthalpies by 0.08 eV per atom and volumes by 2% on average. Its competing phases and elements may have used any of our builds. Put on one zero, their energies agreed within 0.13 meV per atom in nine of ten, but about one magnetic run in fifty ended in another state."}, "notes": ["A learned potential took the relaxation's first steps, and DFT finished it. No distortion of lower symmetry was looked for, except any that an order of spins or orbitals brings, so the crystal may be unstable against one.", "The hull is built from a list of measured and predicted phases of these elements, in the same method. Most of those were relaxed by a learned potential and then loosely by DFT, which in a few left the potential's cell as it was.", "In our tests the cohesive energies of 22 transition metals missed by 0.4 eV per atom on average, and a compound carries its elements' errors in proportion.", "The states at the Fermi level are averaged over about 0.1 eV.", "A label such as Sc1 counts that element's sites, in the structure's order.", "Our list of phases has no other structure of this formula, so none was compared.", "r²SCAN puts the magnetic metals Cr, Fe and Co too low in energy beside many of their compounds, so one that has been made can seem unstable, most of all where that element is among its competing phases. In our tests, the formation energies of CoSb, Co₂P, Zr₂Co, HfCo₂, FeGe, FeSi and Cr₃Si lay about 0.1 to 0.2 eV per atom above measured ones, but those of Pt's alloys with Cr or Fe (CrPt₃, FePt, FePt₃ and Fe₃Pt) lay about as far below.", "r²SCAN can give a metal moments that are too large, or that the real one lacks, and can choose the wrong order."], "structure": {"cell": {"a": 4.944, "c": 24.25}, "sites": [["Sc", "3a", 0, 0, 0], ["Sc", "3a", 0, 0, 0.1272], ["Sc", "3a", 0, 0, 0.5056], ["Mn", "3a", 0, 0, 0.6284], ["Fe", "3a", 0, 0, 0.3149], ["Fe", "3a", 0, 0, 0.8151], ["Fe", "9b", 0.1675, 0.8325, 0.3974], ["Fe", "9b", 0.1663, 0.8337, 0.8992]], "relaxed_in": "r²SCAN", "before_relaxation": {"source": "a calculated one from the Alexandria database", "space_group": "R3m", "cell": {"a": 4.859, "c": 23.826}, "sites": [["Sc", "3a", 0, 0, 0], ["Sc", "3a", 0, 0, 0.1275], ["Sc", "3a", 0, 0, 0.5061], ["Mn", "3a", 0, 0, 0.6282], ["Fe", "3a", 0, 0, 0.3149], ["Fe", "3a", 0, 0, 0.8152], ["Fe", "9b", 0.1675, 0.8325, 0.3974], ["Fe", "9b", 0.1667, 0.8333, 0.8995]]}}, "values": {"formation_energy_eV_per_atom": -0.087, "energy_above_hull_meV_per_atom": 37, "cohesive_energy_eV_per_atom": 4.47, "band_gap_eV": 0.0, "states_at_fermi_level_per_eV_per_atom": 1.04, "unenhanced_sommerfeld_coefficient_mJ_per_K2_per_mol_of_atoms": 2.45, "density_g_per_cm3": 6.18, "volume_Å3_per_atom": 14.26, "magnetic_order": "ferrimagnetic", "kind_of_order_is_decided_in_this_method": true, "net_moment_μB_per_formula_unit": 19.51, "dimensions_of_bonding": 3, "is_polar": true, "nearest_neighbours_Å": {"Fe–Fe": 2.46, "Sc–Fe": 2.83, "Mn–Fe": 2.86}, "neighbours": {"Sc1": "12 Fe (3 at 2.83, 3 at 2.89 and 6 at 2.92 Å), 3 Mn at 3.00 Å and 1 Sc at 3.08 Å", "Sc2": "12 Fe (3 at 2.90, 6 at 2.91 and 3 at 2.93 Å) and 4 Sc (3 at 3.06 and 1 at 3.08 Å)", "Sc3": "12 Fe (6 at 2.87, 3 at 2.91 and 3 at 2.99 Å), 1 Mn at 2.98 Å and 3 Sc at 3.06 Å", "Mn": "12 Fe (3 at 2.86, 3 at 2.89 and 6 at 2.90 Å) and 4 Sc (1 at 2.98 and 3 at 3.00 Å)", "Fe1": "6 Fe at 2.46 Å, 3 Sc at 2.89 Å and 3 Mn at 2.89 Å [icosahedron]", "Fe2": "6 Fe at 2.49 Å and 6 Sc (3 at 2.90 and 3 at 2.91 Å) [icosahedron]", "Fe3": "6 Fe (3 at 2.46, 2 at 2.48 and 1 at 2.49 Å), 1 Mn at 2.86 Å and 5 Sc (2 at 2.91, 2 at 2.92 and 1 at 2.99 Å) [icosahedron]", "Fe4": "6 Fe at 2.46 to 2.49 Å, 4 Sc (1 at 2.83, 2 at 2.87 and 1 at 2.93 Å) and 2 Mn at 2.90 Å [icosahedron]"}, "lowest_mixture_of_other_formulas": [{"formula": "ScFe2", "space_group": "Fd-3m", "share_of_atoms": 0.477, "formation_energy_eV_per_atom": -0.164, "structure_is_from": "the Materials Project"}, {"formula": "Sc6Fe23", "space_group": "Fm-3m", "share_of_atoms": 0.439, "formation_energy_eV_per_atom": -0.105, "structure_is_by_analogy": true}, {"formula": "Mn", "share_of_atoms": 0.083}], "energy_above_that_mixture_meV_per_atom": 37}, "notes_on_the_results": {"notes": ["The formation energy is relative to hcp Sc (ferromagnetic in r²SCAN, unlike the real metal; the moments lower that metal by about 40 meV per Sc atom), antiferromagnetic δ-Mn (lower in r²SCAN than its usual form) and ferromagnetic bcc Fe."]}, "run_times": {"relaxation_and_ground_state": ["The learned potential PET-OMat, first guess at the structure, which DFT may not use (12 atoms): 13 s on 4 vCPUs (AMD EPYC).", "r²SCAN single point, 2 runs (12 atoms, spin-polarised): 54 s (64 k-points) and 98 s (256 k-points, light settings) on 4 vCPUs (Intel Xeon).", "r²SCAN relaxation, 5 runs (spin-polarised): from 29 s (12 atoms, 256 k-points, 5 steps) to 88 s (24 atoms, 120 k-points, 6 steps) on 16 vCPUs, summing to 4.4 min.", "r²SCAN single point, 16 runs (12 atoms, 256 k-points, spin-polarised, light settings): 36 s to 2.0 min each on 4 vCPUs (Intel Xeon), summing to 16 min.", "r²SCAN single point, 21 runs (spin-polarised): from 17 s to 1.7 min (both of those: 24 atoms, 128 k-points, light settings) on 16 vCPUs, summing to 13 min.", "r²SCAN single point with band energies (12 atoms, 500 k-points, bands at 150 k-points, spin-polarised): 53 s on 16 vCPUs (Intel Xeon).", "Together these used 6.2 vCPU-hours."]}}